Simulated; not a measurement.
{"formula": "Hf2FeSb", "space_group": "P2_1/m", "property": "magnetic ground state among collinear orders", "method": {"name": "r²SCAN", "program": "dft", "known_error": "On metals of V to Ni other than oxides and halides in our tests, it told rightly whether a magnet has a net moment or is an antiferromagnet in 82 of 96, made strong magnets' net moments 14% too large on average, and gave moments to 13 of 22 that have no magnetic order. Its competing phases and elements may have used any of our builds. Put on one zero, their energies agreed within 0.13 meV per atom in nine of ten, but about one magnetic run in fifty ended in another state."}, "notes": ["The moments are spins alone, and a site's is that within a sphere whose radius is about 0.4 of its atom's shortest bond.", "A label such as Hf1 counts that element's sites, in the structure's order.", "The values with spin–orbit coupling rest on a further run, with no atom moved and the spins started along c. All the others leave it out.", "r²SCAN puts the magnetic metals Cr, Fe and Co too low in energy beside many of their compounds, so one that has been made can seem unstable, most of all where that element is among its competing phases.", "Plain r²SCAN's moments in the antiferromagnetic metals that we tested were about right where the measured ones are large, but 1 to 2 μB too high where those are about 2 μB or less. Plain r²SCAN also gives moments, small or large, to many metals that have no magnetic order."], "caution": "Some of these results are doubtful; see the notes after them.", "structure": {"cell": {"a": 5.682, "b": 3.732, "c": 7.782, "beta": 107.33}, "sites": [["Hf", "2e", 0.1685, 0.25, 0.4053], ["Hf", "2e", 0.7615, 0.25, 0.9456], ["Fe", "2e", 0.1136, 0.25, 0.7879], ["Sb", "2e", 0.6108, 0.25, 0.2877]], "relaxed_in": "r²SCAN", "starting_structure": "a calculated one from the Alexandria database"}, "values": {"magnetic_order": "antiferromagnetic", "kind_of_order_is_decided_in_this_method": true, "net_moment_μB_per_formula_unit": 0.0, "site_moments_μB": {"Hf1": [0.16, -0.16], "Fe": [1.87, -1.87]}, "with_spin_orbit": {"sizes_of_spin_moments_μB": {"Hf": {"from": 0.01, "to": 0.15}, "Fe": 1.88}}, "without_it_on_the_same_k_points": {"sizes_of_spin_moments_μB": {"Hf": {"from": 0.01, "to": 0.15}, "Fe": 1.88}}, "list_of_orders": [{"order": "the ground state's order (spins opposed in none of the Fe–Fe pairs at 3.71 Å, all at 4.29 Å, none at 4.70 Å and all at 5.03 Å)", "energy_meV_per_magnetic_atom": -29}, {"order": "spins opposed in none of the Fe–Fe pairs at 3.71 Å, all at 4.29 Å, all at 4.70 Å and all at 5.03 Å", "energy_meV_per_magnetic_atom": -21}, {"order": "spins opposed in none of the Fe–Fe pairs at 3.71 Å, none at 4.29 Å, all at 4.70 Å and none at 5.03 Å", "energy_meV_per_magnetic_atom": -10.5}, {"order": "spins opposed in none of the Fe–Fe pairs at 3.71 Å, all at 4.29 Å, none at 4.70 Å and none at 5.03 Å", "energy_meV_per_magnetic_atom": -10.2}, {"order": "parallel spins", "energy_meV_per_magnetic_atom": 0}, {"order": "spins opposed in all of the Fe–Fe pairs at 3.71 Å, half at 4.29 Å, half at 4.70 Å and half at 5.03 Å", "energy_meV_per_magnetic_atom": 41}]}, "ground_state": {"method": "r²SCAN", "program": "dft", "energy_above_hull_meV_per_atom": 107}, "notes_on_the_results": {"notes": ["By their coarse meshes of k-points, the list's energies can be several meV off.", "Spins are parallel out to 3.73 Å, and opposed in all of the Fe–Fe pairs at 4.31 Å and in none at 4.67 Å. The spins form (001) layers 3.1 to 4.3 Å apart, two up and two down.", "This is the lowest state found from 16 collinear starts. The list's distances and energies, per Fe, are from rougher runs with fewer k-points, on the structure relaxed from parallel spins. With the two compared states relaxed and with the full k-points, this state lies 33 meV per Fe below parallel spins. The list leaves out further states, from −9.8 up."]}}